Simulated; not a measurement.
{"formula": "La2Ni4CuAs3", "space_group": "P-4m2", "property": "optical response and colour of a metal", "method": {"name": "r²SCAN", "program": "dft", "known_error": "In our tests on 21 metals, its reflectance near 633 nm missed the measured one by 4 percentage points in the median, but by 19 to 28 in copper, TiN and AuAl₂, and in an earlier test by 38 in VN."}, "notes": ["The spectrum is that of independent particles, without local fields or spin–orbit coupling. The free electrons' damping isn't calculated, but taken as 0.1 eV. The transitions between bands are smeared by 0.1 eV, and their lifetimes, which would smooth peaks and dips, are left out.", "A reflectance is a flat surface's at normal incidence, and the colour is that of its mirror reflection in daylight. They and ε are means over polarisations. The film is free-standing and has that mean ε, and the sunlight is AM1.5G. The sphere is far smaller than the wavelength, and a value for a range is a mean over photon energy.", "r²SCAN misplaces the f levels of La, so the transitions from or to them are unreliable.", "The lowest plasmon is taken as the first energy at which ε₁ rises through zero with an ε₂ under 2, or under 5 if that zero is sharp. The strongest peak of energy loss can lie far higher. Over 8 eV ε₁ often grazes zero, so the plasmon can be many eV wide, and another zero could have counted. Its energy hasn't been tested against measurement."], "structure": {"cell": {"a": 4.175, "c": 9.525}, "sites": [["La", "2g", 0, 0.5, 0.248], ["Ni", "1a", 0, 0, 0], ["Ni", "1b", 0.5, 0.5, 0], ["Ni", "2g", 0, 0.5, 0.6189], ["Cu", "1c", 0.5, 0.5, 0.5], ["As", "1d", 0, 0, 0.5], ["As", "2g", 0, 0.5, 0.8704]], "relaxed_in": "r²SCAN", "starting_structure": "a calculated one from the Alexandria database"}, "values": {"unscreened_plasma_energy_of_free_electrons_eV": 3.18, "least_unscreened_plasma_energy_over_polarisations_eV": 1.84, "polarisation_of_plasmon_and_onset": "across c", "lowest_plasmon_eV": 14.59, "interband_onset_eV": null, "reflectance_percent": {"450 nm": 44, "550 nm": 43, "633 nm": 47, "650 nm": 48}, "permittivity_at_633_nm": {"ε1": 2.0, "ε2": 15}, "interband_ε2": {"0.5 eV": 67, "0.75 eV": 31, "1 eV": 22, "1.25 eV": 21, "1.5 eV": 20, "2 eV": 15, "3 eV": 9.6, "5 eV": 7.8}, "colour_CIELAB": {"L*": 73, "a*": 2, "b*": 1, "C*": 3}, "sunlight_absorbed_by_an_opaque_piece_percent": 49, "daylight_through_a_10_nm_film_percent": 32, "width_of_hyperbolic_range_eV": 0.0, "absorption_of_a_small_sphere_in_water_um2_per_um3": {"400 to 700 nm": 18, "700 to 1350 nm": 6.8}, "mean_interband_ε2_from_800_to_2500_nm": 29}, "ground_state": {"method": "r²SCAN", "program": "dft", "energy_above_hull_meV_per_atom": 29, "magnetic_order": "none"}, "notes_on_the_results": {"notes": ["The free electrons' plasma energy is 3.18 eV (3.7 across c and 1.8 along c). The plasmon is given for light polarised across c, where the crystal conducts best. That polarisation's ε₁ first rises through zero at 1.03 eV, but with an ε₂ of 20 that is too damped to count as a plasmon. The lowest zero that is sharp, or has little loss, is the plasmon at 14.59 eV.", "Up to 8 eV, the mean ε₂ of the transitions between bands has local peaks of 11 at 4.2 eV and 9.2 at 6.2 eV. For light polarised across c, the ε₂ of the transitions between bands is already over 1 at 0.3 eV, the lowest energy that is looked at, so no onset is given. A clear window, in which it stays under 1 just above the plasmon, is looked for only where the plasmon lies under 5 eV.", "At 633 nm, depending on the polarisation, it reflects 49% across c and 44% along c, a contrast of 5 points.", "The absorption of a small sphere of it in water has no strong, clear peak between 0.5 and 5 eV, but rises to 53 μm² per μm³ by 5 eV. The sphere's plasmon needs ε₁ near −3.5 and a small ε₂.", "From 1.04 eV to 1.95 eV, ε₁ is negative for one polarisation and positive for another, and that is the widest of several such stretches. But to count as hyperbolic it has to be larger in size than ε₂ in both, and no such range is 0.05 eV wide. Within that stretch it comes nearest at 1.49 eV, where ε is 4.6 + 19i across c and −5.2 + 21i along c."]}, "run_times": {"this_property": ["r²SCAN single point with independent-particle optics (10 atoms, 384 k-points, 192-point k-mesh for the optics, 175 bands, k·p interpolation between the k-points): 2.5 min on 4 vCPUs (AMD EPYC)."]}}